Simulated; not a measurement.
{"material": "InP₀.₇₅Sb₀.₂₅/CdS₀.₆₂₅Se₀.₃₇₅ on CdS₀.₃₁₂₅Se₀.₆₈₇₅(110)", "family": "junctions between semiconductors of different families", "design": {"substrate": "CdS0.3125Se0.6875", "face": "110", "first": "InP0.75Sb0.25", "second": "CdS0.625Se0.375"}, "junction": "InP₀.₇₅Sb₀.₂₅/CdS₀.₆₂₅Se₀.₃₇₅ on CdS₀.₃₁₂₅Se₀.₆₈₇₅(110)", "substrate": "CdS0.3125Se0.6875", "face": "110", "method": "VASP. Each layer is strained to the substrate's lattice and relaxed in r²SCAN+rVV10. Its band edges are HSE06's, plus the shift that spin–orbit coupling gives the valence edge in r²SCAN. A superlattice of the two, relaxed in r²SCAN, lines them up. An alloy's conduction edge is the centre of its lowest unfolded valley. Its valence edge comes from the centre of its cell's three top levels, split again by the standard three-band formula, with its parents' calculated splitting under this strain and the cell's own strength of spin–orbit coupling.", "check_against_measurements": {"summary": "Against 14 measured junctions between families, the barrier for holes missed by 0.38 eV on average and by up to 0.75. Ten have germanium or its tin alloy as one side, six of them from one laboratory, and all ten steps came out too large in size. Only two join a III–V to a II–VI, and both came out about 0.2 eV too small. The other two, with silicon and copper chloride, came out 0.6 eV too small, and silicon-rich layers were left out of these rules after that was seen. Ten were measured on (001), where the offset depends on the interface's make-up, and all were calculated on (110). Barriers for electrons missed by 0.34 on average, their changes were no better than predicting none, and the gaps weren't scored.", "properties": {"barrier for holes": {"bar": "missed, with values 0.38 eV off on average against a bar of 0.34, though its error in a change is 0.17 where predicting no change has 0.49", "least_change_taken_as_resolved": "0.65 eV"}}, "failed": {"barrier for electrons": "an error in a change of 0.34 eV, against a bar of 0.17 and 0.33 for predicting no change"}}, "limits": "The atoms are at rest and the interfaces abrupt. Each layer is taken as coherent and uniform, whether or not it could be grown so. This method's gaps are mostly too small, by up to about 0.3 eV in cubic III–V compounds, 0.5 in cubic II–VI ones and 0.9 in ZnO, so it can close a narrow gap that is really open. Real interfaces between families mix and dope each other, which is left out. Against the centre of the top levels in cells of 256 atoms, in r²SCAN without spin–orbit coupling, an alloy's valence edge was mostly within 0.04 eV, but up to 0.12 too low in alloys of very unlike anions, whose highest, partly localised level lay up to 0.18 above it. The small cell also mixes the valleys, so the conduction edge can lie 0.3 eV above the cell's lowest level, and is then uncertain by about 0.1.", "definition": "A barrier is the step in energy that a carrier meets in passing from the first layer into the second, as the mean of the superlattice's two interfaces. For electrons it is the second layer's conduction edge less the first's, and for holes the first layer's valence edge less the second's.", "barriers_eV": {"HSE06": {"electrons": -0.123, "holes": 1.023}, "HSE06 with spin–orbit coupling": {"electrons": -0.123, "holes": 1.089}}, "alignment_as_calculated": "of type II, with electrons in the second layer and holes in the first, whose edges lie 0.58 eV apart (within the method's error of touching), though its smaller barrier is near enough to zero for the method's error to change the type", "first_layer": {"material": "InP0.75Sb0.25", "cell": "one special quasirandom structure of 32 atoms", "unstrained_a_by_Vegards_law_A": 6.046, "mean_strain_in_plane_percent": -0.15, "strain_along_growth_axis_percent": 0.06, "mean_tensile_stress_in_plane_GPa": -0.0, "mean_bond_lengths_A": {"In–P": 2.571, "In–Sb": 2.765}, "band_gap_eV": {"HSE06": 0.811, "HSE06 with spin–orbit coupling": 0.701}, "HSE06_valleys_above_conduction_edge_eV": {"Γ": [0.0], "L": [0.86, 0.86, 0.85, 0.84], "X": [1.22, 1.21, 1.14], "Δ": [1.23, 1.25, 1.18]}, "splitting_of_top_two_valence_bands_from_its_parents_under_this_strain_eV": 0.011, "small_cells_own_highest_level_above_the_valence_edge_eV": 0.127, "structure_before_relaxing": {"cell_A": [[8.538, 0.0, 0.0], [0.0, 12.074, 0.0], [0.0, 0.0, 8.558]], "symbols": ["In", "P", "In", "P", "In", "P", "In", "P", "In", "P", "In", "P", "In", "Sb", "In", "P", "In", "P", "In", "P", "In", "Sb", "In", "Sb", "In", "P", "In", "P", "In", "Sb", "In", "P"], "positions_A": [[0.0, 0.0, 1.07], [0.0, 1.509, 3.209], [2.134, 3.018, 3.209], [2.134, 4.528, 1.07], [0.0, 0.0, 5.349], [0.0, 1.509, 7.488], [2.134, 3.018, 7.488], [2.134, 4.528, 5.349], [0.0, 6.037, 1.07], [0.0, 7.546, 3.209], [2.134, 9.056, 3.209], [2.134, 10.565, 1.07], [0.0, 6.037, 5.349], [0.0, 7.546, 7.488], [2.134, 9.056, 7.488], [2.134, 10.565, 5.349], [4.269, 0.0, 1.07], [4.269, 1.509, 3.209], [6.403, 3.018, 3.209], [6.403, 4.528, 1.07], [4.269, 0.0, 5.349], [4.269, 1.509, 7.488], [6.403, 3.018, 7.488], [6.403, 4.528, 5.349], [4.269, 6.037, 1.07], [4.269, 7.546, 3.209], [6.403, 9.056, 3.209], [6.403, 10.565, 1.07], [4.269, 6.037, 5.349], [4.269, 7.546, 7.488], [6.403, 9.056, 7.488], [6.403, 10.565, 5.349]]}, "structure_after_relaxing": {"cell_A": [[8.538, 0.0, 0.0], [0.0, 12.074, 0.0], [0.0, 0.0, 8.556]], "symbols": ["In", "P", "In", "P", "In", "P", "In", "P", "In", "P", "In", "P", "In", "Sb", "In", "P", "In", "P", "In", "P", "In", "Sb", "In", "Sb", "In", "P", "In", "P", "In", "Sb", "In", "P"], "positions_A": [[0.02, 0.005, 1.098], [0.021, 1.469, 3.19], [2.123, 2.946, 3.198], [2.112, 4.484, 1.135], [0.0, 0.036, 5.321], [0.036, 1.467, 7.51], [2.015, 3.123, 7.489], [2.107, 4.478, 5.276], [0.004, 5.953, 1.222], [0.02, 7.592, 3.171], [2.117, 9.055, 3.184], [2.11, 10.604, 1.143], [0.132, 6.076, 5.184], [0.02, 7.572, 7.509], [2.131, 9.331, 7.498], [2.11, 10.606, 5.269], [4.256, -0.109, 1.207], [4.24, 1.472, 3.182], [6.402, 2.833, 3.11], [6.424, 4.487, 1.168], [4.271, -0.076, 5.196], [4.254, 1.476, 7.499], [6.547, 3.016, 7.642], [6.417, 4.495, 5.307], [4.263, 5.925, 1.2], [4.246, 7.581, 3.175], [6.419, 9.026, 3.205], [6.43, 10.597, 1.138], [4.125, 6.045, 5.21], [4.244, 7.576, 7.511], [6.403, 9.291, 7.478], [6.429, 10.603, 5.268]]}}, "second_layer": {"material": "CdS0.625Se0.375", "cell": "one special quasirandom structure of 32 atoms", "unstrained_a_by_Vegards_law_A": 5.957, "mean_strain_in_plane_percent": 1.34, "strain_along_growth_axis_percent": -1.42, "mean_tensile_stress_in_plane_GPa": 1.2, "mean_bond_lengths_A": {"Cd–S": 2.558, "Cd–Se": 2.648}, "band_gap_eV": {"HSE06": 1.71, "HSE06 with spin–orbit coupling": 1.667}, "HSE06_valleys_above_conduction_edge_eV": {"Γ": [0.0], "L": [1.85, 1.85, 2.01, 2.01], "X": [2.42, 2.42, 2.41], "Δ": [2.52, 2.52, 2.5]}, "splitting_of_top_two_valence_bands_from_its_parents_under_this_strain_eV": 0.086, "small_cells_own_highest_level_above_the_valence_edge_eV": 0.037, "structure_before_relaxing": {"cell_A": [[8.538, 0.0, 0.0], [0.0, 12.074, 0.0], [0.0, 0.0, 8.357]], "symbols": ["Cd", "S", "Cd", "S", "Cd", "S", "Cd", "S", "Cd", "S", "Cd", "S", "Cd", "S", "Cd", "Se", "Cd", "S", "Cd", "S", "Cd", "S", "Cd", "Se", "Cd", "Se", "Cd", "Se", "Cd", "Se", "Cd", "Se"], "positions_A": [[0.0, 0.0, 1.045], [0.0, 1.509, 3.134], [2.134, 3.018, 3.134], [2.134, 4.528, 1.045], [0.0, 0.0, 5.223], [0.0, 1.509, 7.313], [2.134, 3.018, 7.313], [2.134, 4.528, 5.223], [0.0, 6.037, 1.045], [0.0, 7.546, 3.134], [2.134, 9.056, 3.134], [2.134, 10.565, 1.045], [0.0, 6.037, 5.223], [0.0, 7.546, 7.313], [2.134, 9.056, 7.313], [2.134, 10.565, 5.223], [4.269, 0.0, 1.045], [4.269, 1.509, 3.134], [6.403, 3.018, 3.134], [6.403, 4.528, 1.045], [4.269, 0.0, 5.223], [4.269, 1.509, 7.313], [6.403, 3.018, 7.313], [6.403, 4.528, 5.223], [4.269, 6.037, 1.045], [4.269, 7.546, 3.134], [6.403, 9.056, 3.134], [6.403, 10.565, 1.045], [4.269, 6.037, 5.223], [4.269, 7.546, 7.313], [6.403, 9.056, 7.313], [6.403, 10.565, 5.223]]}, "structure_after_relaxing": {"cell_A": [[8.538, 0.0, 0.0], [0.0, 12.074, 0.0], [0.0, 0.0, 8.305]], "symbols": ["Cd", "S", "Cd", "S", "Cd", "S", "Cd", "S", "Cd", "S", "Cd", "S", "Cd", "S", "Cd", "Se", "Cd", "S", "Cd", "S", "Cd", "S", "Cd", "Se", "Cd", "Se", "Cd", "Se", "Cd", "Se", "Cd", "Se"], "positions_A": [[0.063, 0.051, 1.038], [0.02, 1.567, 3.091], [2.129, 3.018, 3.11], [2.11, 4.51, 1.038], [0.001, 0.124, 5.19], [0.02, 1.567, 7.29], [2.129, 3.018, 7.271], [2.104, 4.501, 5.19], [0.003, 5.981, 1.038], [0.024, 7.518, 3.092], [2.072, 9.054, 3.051], [2.118, 10.618, 1.038], [0.066, 6.054, 5.19], [0.024, 7.518, 7.289], [2.072, 9.054, 7.329], [2.119, 10.616, 5.19], [4.202, 0.026, 1.038], [4.247, 1.564, 3.091], [6.406, 2.948, 3.053], [6.431, 4.51, 1.038], [4.266, 0.099, 5.19], [4.247, 1.564, 7.29], [6.406, 2.948, 7.327], [6.43, 4.512, 5.19], [4.272, 5.872, 1.038], [4.249, 7.535, 3.091], [6.469, 8.984, 3.112], [6.416, 10.625, 1.038], [4.201, 5.942, 5.19], [4.249, 7.535, 7.29], [6.469, 8.984, 7.269], [6.417, 10.62, 5.19]]}}, "superlattice_before_relaxing": {"cell_A": [[8.538, 0.0, 0.0], [0.0, 12.074, 0.0], [0.0, 0.0, 33.721]], "symbols": ["In", "P", "In", "P", "In", "P", "In", "P", "In", "P", "In", "P", "In", "Sb", "In", "P", "In", "P", "In", "P", "In", "Sb", "In", "Sb", "In", "P", "In", "P", "In", "Sb", "In", "P", "In", "P", "In", "P", "In", "P", "In", "P", "In", "P", "In", "P", "In", "Sb", "In", "P", "In", "P", "In", "P", "In", "Sb", "In", "Sb", "In", "P", "In", "P", "In", "Sb", "In", "P", "Cd", "S", "Cd", "S", "Cd", "S", "Cd", "S", "Cd", "S", "Cd", "S", "Cd", "S", "Cd", "Se", "Cd", "S", "Cd", "S", "Cd", "S", "Cd", "Se", "Cd", "Se", "Cd", "Se", "Cd", "Se", "Cd", "Se", "Cd", "S", "Cd", "S", "Cd", "S", "Cd", "S", "Cd", "S", "Cd", "S", "Cd", "S", "Cd", "Se", "Cd", "S", "Cd", "S", "Cd", "S", "Cd", "Se", "Cd", "Se", "Cd", "Se", "Cd", "Se", "Cd", "Se"], "positions_A": [[0.02, 0.005, 1.098], [0.021, 1.469, 3.19], [2.123, 2.946, 3.198], [2.112, 4.484, 1.135], [0.0, 0.036, 5.321], [0.036, 1.467, 7.51], [2.015, 3.123, 7.489], [2.107, 4.478, 5.276], [0.004, 5.953, 1.222], [0.02, 7.592, 3.171], [2.117, 9.055, 3.184], [2.11, 10.604, 1.143], [0.132, 6.076, 5.184], [0.02, 7.572, 7.509], [2.131, 9.331, 7.498], [2.11, 10.606, 5.269], [4.256, 11.965, 1.207], [4.24, 1.472, 3.182], [6.402, 2.833, 3.11], [6.424, 4.487, 1.168], [4.271, 11.998, 5.196], [4.254, 1.476, 7.499], [6.547, 3.016, 7.642], [6.417, 4.495, 5.307], [4.263, 5.925, 1.2], [4.246, 7.581, 3.175], [6.419, 9.026, 3.205], [6.43, 10.597, 1.138], [4.125, 6.045, 5.21], [4.244, 7.576, 7.511], [6.403, 9.291, 7.478], [6.429, 10.603, 5.268], [0.02, 0.005, 9.653], [0.021, 1.469, 11.745], [2.123, 2.946, 11.754], [2.112, 4.484, 9.691], [0.0, 0.036, 13.877], [0.036, 1.467, 16.066], [2.015, 3.123, 16.044], [2.107, 4.478, 13.831], [0.004, 5.953, 9.778], [0.02, 7.592, 11.726], [2.117, 9.055, 11.74], [2.11, 10.604, 9.699], [0.132, 6.076, 13.74], [0.02, 7.572, 16.065], [2.131, 9.331, 16.054], [2.11, 10.606, 13.825], [4.256, 11.965, 9.763], [4.24, 1.472, 11.737], [6.402, 2.833, 11.666], [6.424, 4.487, 9.724], [4.271, 11.998, 13.752], [4.254, 1.476, 16.055], [6.547, 3.016, 16.197], [6.417, 4.495, 13.862], [4.263, 5.925, 9.756], [4.246, 7.581, 11.731], [6.419, 9.026, 11.761], [6.43, 10.597, 9.694], [4.125, 6.045, 13.765], [4.244, 7.576, 16.067], [6.403, 9.291, 16.034], [6.429, 10.603, 13.824], [0.063, 0.051, 18.15], [0.02, 1.567, 20.202], [2.129, 3.018, 20.222], [2.11, 4.51, 18.15], [0.001, 0.124, 22.302], [0.02, 1.567, 24.401], [2.129, 3.018, 24.382], [2.104, 4.501, 22.302], [0.003, 5.981, 18.15], [0.024, 7.518, 20.203], [2.072, 9.054, 20.163], [2.118, 10.618, 18.15], [0.066, 6.054, 22.302], [0.024, 7.518, 24.401], [2.072, 9.054, 24.441], [2.119, 10.616, 22.302], [4.202, 0.026, 18.15], [4.247, 1.564, 20.202], [6.406, 2.948, 20.165], [6.431, 4.51, 18.15], [4.266, 0.099, 22.302], [4.247, 1.564, 24.401], [6.406, 2.948, 24.439], [6.43, 4.512, 22.302], [4.272, 5.872, 18.15], [4.249, 7.535, 20.202], [6.469, 8.984, 20.223], [6.416, 10.625, 18.15], [4.201, 5.942, 22.302], [4.249, 7.535, 24.401], [6.469, 8.984, 24.38], [6.417, 10.62, 22.302], [0.063, 0.051, 26.454], [0.02, 1.567, 28.507], [2.129, 3.018, 28.526], [2.11, 4.51, 26.454], [0.001, 0.124, 30.606], [0.02, 1.567, 32.706], [2.129, 3.018, 32.687], [2.104, 4.501, 30.606], [0.003, 5.981, 26.454], [0.024, 7.518, 28.508], [2.072, 9.054, 28.468], [2.118, 10.618, 26.454], [0.066, 6.054, 30.606], [0.024, 7.518, 32.705], [2.072, 9.054, 32.745], [2.119, 10.616, 30.606], [4.202, 0.026, 26.454], [4.247, 1.564, 28.507], [6.406, 2.948, 28.469], [6.431, 4.51, 26.454], [4.266, 0.099, 30.606], [4.247, 1.564, 32.706], [6.406, 2.948, 32.743], [6.43, 4.512, 30.606], [4.272, 5.872, 26.454], [4.249, 7.535, 28.507], [6.469, 8.984, 28.528], [6.416, 10.625, 26.454], [4.201, 5.942, 30.606], [4.249, 7.535, 32.706], [6.469, 8.984, 32.685], [6.417, 10.62, 30.606]]}, "superlattice_after_relaxing": {"cell_A": [[8.538, 0.0, 0.0], [0.0, 12.074, 0.0], [0.0, 0.0, 33.721]], "symbols": ["In", "P", "In", "P", "In", "P", "In", "P", "In", "P", "In", "P", "In", "Sb", "In", "P", "In", "P", "In", "P", "In", "Sb", "In", "Sb", "In", "P", "In", "P", "In", "Sb", "In", "P", "In", "P", "In", "P", "In", "P", "In", "P", "In", "P", "In", "P", "In", "Sb", "In", "P", "In", "P", "In", "P", "In", "Sb", "In", "Sb", "In", "P", "In", "P", "In", "Sb", "In", "P", "Cd", "S", "Cd", "S", "Cd", "S", "Cd", "S", "Cd", "S", "Cd", "S", "Cd", "S", "Cd", "Se", "Cd", "S", "Cd", "S", "Cd", "S", "Cd", "Se", "Cd", "Se", "Cd", "Se", "Cd", "Se", "Cd", "Se", "Cd", "S", "Cd", "S", "Cd", "S", "Cd", "S", "Cd", "S", "Cd", "S", "Cd", "S", "Cd", "Se", "Cd", "S", "Cd", "S", "Cd", "S", "Cd", "Se", "Cd", "Se", "Cd", "Se", "Cd", "Se", "Cd", "Se"], "positions_A": [[0.012, -0.039, 1.171], [0.023, 1.577, 3.142], [2.126, 3.069, 3.168], [2.134, 4.594, 1.122], [-0.001, 0.164, 5.283], [0.036, 1.592, 7.462], [2.016, 3.238, 7.446], [2.098, 4.589, 5.242], [-0.001, 6.011, 1.137], [0.021, 7.714, 3.054], [2.126, 9.19, 3.174], [2.129, 10.628, 1.074], [0.123, 6.19, 5.077], [0.02, 7.679, 7.42], [2.132, 9.44, 7.458], [2.11, 10.734, 5.246], [4.254, 12.034, 1.081], [4.24, 1.575, 3.049], [6.404, 2.958, 3.033], [6.401, 4.591, 1.077], [4.272, 12.126, 5.098], [4.254, 1.593, 7.417], [6.545, 3.133, 7.599], [6.419, 4.593, 5.252], [4.269, 6.007, 1.224], [4.245, 7.704, 3.148], [6.41, 9.148, 3.218], [6.406, 10.634, 1.129], [4.125, 6.141, 5.161], [4.248, 7.688, 7.45], [6.404, 9.404, 7.437], [6.429, 10.731, 5.252], [0.019, 0.126, 9.592], [0.021, 1.595, 11.673], [2.129, 3.066, 11.687], [2.114, 4.606, 9.632], [0.007, 0.139, 13.78], [0.062, 1.548, 15.942], [2.046, 3.137, 15.843], [2.115, 4.619, 13.742], [0.004, 6.072, 9.706], [0.019, 7.7, 11.668], [2.118, 9.165, 11.678], [2.109, 10.726, 9.649], [0.129, 6.213, 13.714], [0.038, 7.622, 16.091], [2.131, 9.38, 15.939], [2.117, 10.718, 13.76], [4.255, 12.093, 9.695], [4.245, 1.591, 11.684], [6.403, 2.968, 11.64], [6.425, 4.604, 9.678], [4.271, 12.127, 13.714], [4.238, 1.48, 16.092], [6.534, 2.993, 16.062], [6.403, 4.636, 13.84], [4.266, 6.039, 9.69], [4.251, 7.701, 11.655], [6.421, 9.141, 11.675], [6.429, 10.723, 9.631], [4.118, 6.205, 13.713], [4.231, 7.63, 16.07], [6.407, 9.277, 15.817], [6.428, 10.722, 13.723], [0.079, 0.125, 18.047], [0.025, 1.453, 20.237], [2.124, 2.903, 20.24], [2.095, 4.375, 18.115], [0.005, -0.004, 22.333], [0.021, 1.444, 24.438], [2.127, 2.909, 24.422], [2.11, 4.388, 22.33], [0.006, 5.906, 18.253], [0.023, 7.393, 20.329], [2.069, 8.908, 20.168], [2.075, 10.57, 18.206], [0.069, 5.931, 22.417], [0.021, 7.418, 24.487], [2.071, 8.951, 24.476], [2.121, 10.482, 22.315], [4.195, -0.08, 18.351], [4.244, 1.469, 20.371], [6.41, 2.814, 20.245], [6.453, 4.372, 18.209], [4.265, -0.04, 22.429], [4.245, 1.454, 24.492], [6.408, 2.835, 24.485], [6.428, 4.406, 22.357], [4.275, 5.783, 18.121], [4.255, 7.399, 20.231], [6.475, 8.857, 20.197], [6.46, 10.583, 18.155], [4.202, 5.844, 22.362], [4.248, 7.431, 24.462], [6.467, 8.888, 24.414], [6.418, 10.489, 22.301], [0.059, -0.054, 26.511], [0.022, 1.453, 28.574], [2.127, 2.913, 28.583], [2.109, 4.398, 26.503], [-0.001, 0.023, 30.685], [0.005, 1.47, 32.817], [2.134, 2.996, 32.86], [2.101, 4.374, 30.679], [-0.0, 5.87, 26.529], [0.022, 7.411, 28.576], [2.069, 8.948, 28.511], [2.114, 10.508, 26.496], [0.063, 5.929, 30.656], [0.002, 7.443, 32.738], [2.061, 9.011, 32.855], [2.11, 10.505, 30.648], [4.201, -0.092, 26.532], [4.242, 1.455, 28.57], [6.405, 2.829, 28.501], [6.428, 4.401, 26.497], [4.264, -0.027, 30.647], [4.259, 1.467, 32.743], [6.398, 2.957, 32.856], [6.431, 4.392, 30.627], [4.27, 5.773, 26.522], [4.243, 7.423, 28.588], [6.464, 8.878, 28.599], [6.416, 10.508, 26.509], [4.202, 5.814, 30.68], [4.268, 7.48, 32.751], [6.477, 9.025, 32.895], [6.421, 10.509, 30.683]]}, "run_times": ["r²SCAN+rVV10 relaxation of a strained layer in VASP, 2 runs (32 atoms): 1,865 to 2,257 s each on 16 vCPUs (AMD EPYC, Intel Xeon).", "r²SCAN and HSE06 levels of a strained layer in VASP, 2 runs (32 atoms): 3,001 to 3,044 s each on 16 vCPUs (AMD EPYC).", "r²SCAN levels of a strained layer, without and with spin–orbit coupling, in VASP, 2 runs (32 atoms): 883 to 897 s each on 16 vCPUs (AMD EPYC).", "r²SCAN relaxation of the superlattice in VASP (128 atoms): 4,286 s on 60 vCPUs (AMD EPYC)."]}